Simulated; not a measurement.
{"formula": "NaLi2CeBi2", "space_group": "P-3m1", "property": "effective masses", "method": {"name": "r²SCAN+rVV10 without spin–orbit coupling or phonons, as the bare bands' conductivity masses, averaged over each edge's carriers at 300 K", "program": "The DFT code and BoltzTraP2 26.3.1", "known_error": "We have no test on magnets or on f bands, whose masses depend strongly on the functional."}, "notes": ["A carrier's mass is the harmonic mean over directions.", "The distance to the next band is the least at one k-point, among the states within 0.1 eV of the edge.", "The masses are averaged over magnetic domains.", "The moments are held in their order, which a real crystal may have lost at 300 K. Another order, even of nearly the same energy, can halve or double a heavy mass.", "The remaining notes are on the crystal's structure and ground state.", "r²SCAN leaves the 4f electron of trivalent Ce at the Fermi level, which can make an insulator a metal. A partly filled 4f shell has several states in r²SCAN, and a calculation can end in one that is up to 0.1 eV per atom above the lowest.", "The ground state's two gaps alone don't show whether spin–orbit coupling has inverted the bands.", "In our tests on intermetallic compounds and pnictides of trivalent Ce, HSE06 narrowed the gap in over a third, and widened it in most others. So the gap in r²SCAN+rVV10 can be too wide as well as too narrow.", "With spin–orbit coupling a gap in r²SCAN+rVV10 is usually too narrow, unless the bands are inverted, so it needn't be nearer the real one than the gap without.", "r²SCAN+rVV10 can choose the wrong magnetic order, or give one to a crystal that really has none."], "caution": "Some of these results are doubtful; see the notes after them.", "structure": {"cell": {"a": 4.781, "c": 7.652}, "sites": [["Na", "1a", 0, 0, 0], ["Li", "2d", "1/3", "2/3", 0.1565], ["Ce", "1b", 0, 0, 0.5], ["Bi", "2d", "1/3", "2/3", 0.7463]], "relaxed_in": "r²SCAN+rVV10", "starting_structure": "a calculated one, made by putting other elements into a structure from the Materials Project or the Crystallography Open Database and relaxing it with the learned potential PET-OMat"}, "values": {"electron_mass_mₑ": 2.6, "electron_masses_by_direction_mₑ": {"in the ab plane": 2.4, "along c": 3.2}, "electron_density_of_states_mass_mₑ": 2.8, "effective_density_of_conduction_states_at_300_K_per_cm3": 1.2e+20, "distance_to_the_next_conduction_band_of_its_spin_eV": 0.01, "hole_mass_mₑ": 0.52, "hole_masses_by_direction_mₑ": {"in the ab plane": 1.6, "along c": 0.22}, "hole_density_of_states_mass_mₑ": 1.2, "effective_density_of_valence_states_at_300_K_per_cm3": 3.4e+19, "distance_to_the_next_valence_band_of_its_spin_eV": 0.09}, "ground_state": {"method": "r²SCAN+rVV10", "program": "dft", "energy_above_hull_meV_per_atom": 0, "magnetic_order": "antiferromagnetic"}, "notes_on_the_results": {"notes": ["Spin–orbit coupling, which is left out, takes much of r²SCAN+rVV10's gap, so the real masses may be far from these, and even several times lighter.", "The conduction band may be cerium's 4f, which r²SCAN misplaces.", "The magnetic cell is twice as large as the crystal's primitive cell. That folds the bands, so the next band can be the same one, brought from another wavevector."]}, "run_times": {"this_property": ["r²SCAN+rVV10 single point with band energies, 6 runs (12 atoms, 144 k-points, spin-polarised): from 43 s (bands at 52 k-points) to 83 s (bands at 268 k-points) on 16 vCPUs (AMD EPYC), summing to 6.8 min.", "BoltzTraP2, band interpolation and Boltzmann transport (12 atoms, 18 bands, 818 irreducible k-points): 38 s on 4 vCPUs (AMD EPYC).", "Together these used 1.9 vCPU-hours."]}}